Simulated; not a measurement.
{"formula": "AuRh(SO4)2", "space_group": "C2/m", "property": "elastic stiffness", "method": {"name": "r²SCAN, from the stresses under small strains with the atoms relaxed, at 0 K", "program": "dft", "known_error": "In our tests of r²SCAN on semiconductors and insulators without moments, the bulk modulus was typically 6% from the measured one (167 crystals), and the shear modulus 4%, mostly too high (57)."}, "notes": ["The values leave out spin–orbit coupling.", "The remaining notes are on the crystal's structure and ground state.", "In our tests on compounds of Rh, Ir, Pd, Pt or Au with oxygen or a halogen, the gap in r²SCAN was typically 30 to 50% narrower than HSE06's, which may itself be too wide.", "With spin–orbit coupling a gap in r²SCAN is usually too narrow, so it needn't be nearer the real one than the gap without."], "caution": "Some of these results are doubtful; see the notes after them.", "structure": {"cell": {"a": 8.079, "b": 5.206, "c": 8.03, "beta": 98.53}, "sites": [["Au", "2a", 0, 0, 0], ["Rh", "2c", 0, 0, 0.5], ["S", "4i", 0.3324, 0, 0.3069], ["O", "4i", 0.2349, 0, 0.1384], ["O", "4i", 0.2383, 0, 0.4507], ["O", "8j", 0.0578, 0.268, 0.6831]], "relaxed_in": "r²SCAN", "starting_structure": "a calculated one from the Alexandria database"}, "values": {"bulk_modulus_GPa": null, "shear_modulus_GPa": null, "young_modulus_GPa": null, "poisson_ratio": null, "elastically_stable": null, "elastic_constants_GPa": null, "density_g_per_cm3": 4.89}, "ground_state": {"method": "r²SCAN", "program": "dft", "energy_above_hull_meV_per_atom": 67, "magnetic_order": "none"}, "notes_on_the_results": {"notes": ["A strain of about 1% moves atoms by up to 0.37 Å, and that cell ends about 11 meV per atom below the relaxed crystal. So the crystal is unstable, or only a small barrier keeps it from a lower structure, and there are no reliable elastic constants. Atoms of the site O3, counting that element's sites in the structure's order, move furthest, one of them roughly along [1−11], under the strain ε₅ = −1.5%, ε₆ = +1.5% (x along a and y in the plane of a and b).", "A linear fit to the stresses all the same gives, in GPa, C₁₁ = 80.3, C₁₂ = 35.7, C₁₃ = 36.1, C₂₂ = 99.8, C₂₃ = 42.2, C₃₃ = 71.8, C₄₄ = −28.5, C₅₅ = 34.1, C₆₆ = −14.9, C₁₅ = 29.9, C₂₅ = 5.6, C₃₅ = 34.6, C₄₆ = −41.8 (atoms relaxed under strains of about 1%, x along a and y in the plane of a and b). By those the crystal would be mechanically unstable, but such a fit can't show that it is. These numbers may be far off, and don't count as results.", "That fit includes the lower structure's stress, so its numbers aren't this crystal's."]}, "run_times": {"this_property": ["r²SCAN relaxation in a fixed cell for the elastic constants, 8 runs (12 atoms, 108 k-points): from 8 s (5 steps) to 20 s (8 steps) on 16 vCPUs, summing to 2.0 min."]}}